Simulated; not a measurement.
{"material": "amorphous Y₀.₆Ti₀.₄O₁.₇ on monolayer MoS₂", "family": "amorphous insulators on monolayer channels", "design": {"channel": "MoS2", "host": "Y", "guest": "Ti", "share": 0.4, "nitrogen": 0}, "what": "one periodic stack of amorphous Y₀.₆Ti₀.₄O₁.₇ and monolayer MoS₂, with two interfaces", "formula": "Mo12Ti16Y24H8O72S24", "method": "A stack is periodic, with one perfect trigonal prismatic sheet of 12 formula units between the two faces of a film of the insulator. The film was melted and quenched alone by the learned potential PET-MAD, with every mass set to 25 u, and four hydrogens on each face, which extra anions balance (two H₂O in an oxide). Restraints kept it within 21 Å, the anions apart, and each hydrogen on an anion near its face. That potential, with D3's dispersion, laid the sheet on the film and set the stack's height. Then r²SCAN+rVV10 relaxed its atoms for up to about eight steps at Γ, and r²SCAN at one other k-point lined up the sheet and the film's middle by the potentials at their atoms. The insulator's edges are medians over 6 cells of the glass alone, which PET-MAD quenched and r²SCAN relaxed. They are from PBE0 with 1/ε∞ of exact exchange, in one snapshot of PET-MAD's zero-point and 300 K vibrations. The sheet is cut from the 2H crystal, as r²SCAN+rVV10 relaxes that. Its edges are the free sheet's in HSE06, each moved as spin–orbit coupling moves r²SCAN's. The code is our DFT code, but for the crystal, the spin–orbit shifts and the glass's ε∞, which are VASP's.", "check_against_measurements": {"summary": "This method failed its check, against 20 barriers for holes by photoemission on MoS₂ and WS₂ of one or more layers. A change of insulator was 1.31 eV off (root mean square), where 0.5 was allowed and predicting no change gives 1.28. The values were 1.0 eV off, and the worst, one each of TiO₂ and ZnO, 2.5 eV. Three changes of channel on silica were 0.95 eV off, against 0.57. Six conduction edges by internal photoemission were from 0.4 eV too low to 1.4 eV too high. These figures are from before hydrogen was tethered to the anions in the melt. The channel's gap, which the barrier for electrons subtracts, is unchecked, as are the density, the permittivity and the bonds.", "properties": {}}, "caveats": ["The barriers rest on the dipoles of the film's faces, which the potential and the assumed amount of hydrogen set, and the standard errors leave that out. The potential feels no long-range field, and nothing keeps a film unpolarised. So a stack's barriers are for the film's middle, between faces whose own can differ by 2 eV. An insulator that is grown on a sheet may meet it quite differently, and its screening of the sheet's gap isn't included.", "A stack has a gap if r²SCAN gives it over 0.3 eV at its one k-point. The others are averaged in, and the mean is unsound if they are the majority.", "By our own rule, a cell is partly crystallised if its cations' strongest Bragg peak is over half a perfect crystal's. Glassy ones have 0.15 to 0.4 of it, and some lie between.", "The hybrid's gaps of these glasses can miss those of real films by about 2 eV either way. Silica's is 9.9 eV against a measured 8.9 (Afanas'ev and Stesmans, 2000).", "The quick quench leaves defects in some films, such as molecules of water, or silicon with under four anions."], "this_stack": {"electron_barrier_ev": 2.44, "hole_barrier_ev": 0.941, "r2scan_gap_at_one_k_point_ev": 1.91}, "mean_of_all_stacks": {"electron_barrier_ev": 2.565, "hole_barrier_ev": 0.818, "percent_with_a_gap": 100.0}, "partly_crystallised": false, "strongest_bragg_peak_of_the_cations": 0.279, "closest_pair_across_without_hydrogen": {"atoms": "S–O", "angstrom": 2.93}, "hydrogens_on_no_anion": 0, "oxygens_with_two_or_more_hydrogens": 1, "quench_ps": 13.8, "structure_from_learned_potential": {"lattice_angstrom": [[11.0, 0.0, 0.0], [-5.5, 9.526, 0.0], [0.0, 0.0, 25.733]], "sites_fractional": [["Mo", 0.1579, 0.6681, 0.0528], ["S", 0.8249, 0.3348, 0.9923], ["S", 0.8237, 0.3347, 0.1131], ["Mo", 0.3255, 0.002, 0.0525], ["S", 0.9911, 0.669, 0.9927], ["S", 0.9913, 0.6677, 0.1131], ["Mo", 0.1577, 0.1708, 0.053], ["S", 0.825, 0.8378, 0.9939], ["S", 0.8238, 0.8354, 0.1141], ["Mo", 0.3243, 0.5019, 0.053], ["S", 0.9907, 0.1687, 0.9927], ["S", 0.9919, 0.1702, 0.1138], ["Mo", 0.4913, 0.8352, 0.0531], ["S", 0.1574, 0.5014, 0.9925], ["S", 0.1578, 0.5022, 0.1133], ["Mo", 0.4898, 0.3346, 0.0521], ["S", 0.1565, 0.0027, 0.9935], ["S", 0.1583, 0.0032, 0.1127], ["Mo", 0.6574, 0.669, 0.0533], ["S", 0.3234, 0.3358, 0.9922], ["S", 0.3253, 0.3363, 0.1132], ["Mo", 0.8249, 0.0031, 0.0538], ["S", 0.4914, 0.6689, 0.9927], ["S", 0.4907, 0.6689, 0.1136], ["Mo", 0.6579, 0.1683, 0.0525], ["S", 0.3251, 0.8345, 0.9922], ["S", 0.3245, 0.8353, 0.1131], ["Mo", 0.824, 0.5011, 0.0526], ["S", 0.4913, 0.1685, 0.9918], ["S", 0.4924, 0.1699, 0.1124], ["Mo", 0.9899, 0.8345, 0.0535], ["S", 0.6577, 0.5026, 0.9923], ["S", 0.6554, 0.4998, 0.1125], ["Mo", 0.9911, 0.335, 0.053], ["S", 0.6587, 0.0015, 0.9928], ["S", 0.6569, 0.0025, 0.1136], ["Y", 0.3562, 0.9342, 0.6059], ["O", 0.2604, 0.4565, 0.5357], ["Y", 0.9437, 0.1691, 0.6439], ["Y", 0.0416, 0.3035, 0.5074], ["Ti", 0.6874, 0.5506, 0.2717], ["O", 0.076, 0.362, 0.6948], ["Y", 0.2014, 0.7317, 0.7159], ["O", 0.5204, 0.9044, 0.7747], ["Y", 0.8156, 0.0784, 0.4128], ["Y", 0.6385, 0.8702, 0.5609], ["O", 0.9899, 0.5482, 0.7104], ["Ti", 0.6364, 0.6445, 0.6487], ["O", 0.5198, 0.1041, 0.8384], ["Y", 0.297, 0.289, 0.5802], ["O", 0.5713, 0.5047, 0.7059], ["O", 0.4202, 0.7265, 0.5297], ["O", 0.2124, 0.66, 0.6205], ["O", 0.5049, 0.7079, 0.6283], ["Y", 0.6254, 0.1425, 0.7597], ["O", 0.5003, 0.171, 0.6117], ["Y", 0.9856, 0.8753, 0.8458], ["O", 0.399, 0.358, 0.3601], ["Y", 0.2448, 0.0756, 0.7145], ["O", 0.1937, 0.6681, 0.8023], ["O", 0.5084, 0.6508, 0.3801], ["Y", 0.6755, 0.2353, 0.338], ["O", 0.5213, 0.5495, 0.2738], ["O", 0.8309, 0.7136, 0.6745], ["O", 0.8716, 0.316, 0.3887], ["Y", 0.9789, 0.8664, 0.6134], ["O", 0.3548, 0.6408, 0.7262], ["O", 0.493, 0.2023, 0.7191], ["O", 0.8174, 0.7409, 0.8888], ["O", 0.0067, 0.1995, 0.3612], ["Y", 0.6981, 0.2105, 0.5646], ["O", 0.6777, 0.8083, 0.7081], ["O", 0.5505, 0.4752, 0.6099], ["O", 0.7199, 0.8943, 0.4832], ["O", 0.9597, 0.6721, 0.5798], ["O", 0.0139, 0.4795, 0.4774], ["O", 0.07, 0.1208, 0.5862], ["O", 0.2109, 0.37, 0.4356], ["O", 0.9799, 0.0978, 0.4731], ["O", 0.9405, 0.3258, 0.5845], ["Ti", 0.0578, 0.1731, 0.8059], ["Y", 0.7047, 0.6427, 0.4061], ["O", 0.3224, 0.0682, 0.2214], ["Y", 0.651, 0.5269, 0.5338], ["Y", 0.3753, 0.5815, 0.4585], ["Ti", 0.2012, 0.2858, 0.3728], ["O", 0.7357, 0.3966, 0.6541], ["O", 0.5384, 0.5204, 0.4624], ["O", 0.8101, 0.6428, 0.3269], ["Ti", 0.8925, 0.9037, 0.4702], ["Y", 0.9689, 0.5118, 0.6243], ["O", 0.2363, 0.8284, 0.5293], ["O", 0.2386, 0.9149, 0.7657], ["Ti", 0.8592, 0.8633, 0.7299], ["O", 0.8947, 0.748, 0.7722], ["Ti", 0.194, 0.967, 0.42], ["O", 0.1783, 0.8829, 0.8813], ["O", 0.4442, 0.098, 0.3264], ["O", 0.7647, 0.4193, 0.5177], ["Ti", 0.9457, 0.3535, 0.7447], ["O", 0.7912, 0.6309, 0.2139], ["O", 0.6311, 0.0301, 0.3694], ["O", 0.6563, 0.3432, 0.4134], ["O", 0.1787, 0.1761, 0.2998], ["O", 0.1533, 0.8382, 0.366], ["O", 0.7876, 0.3626, 0.7738], ["O", 0.9157, 0.993, 0.7855], ["O", 0.3345, 0.2568, 0.6621], ["Y", 0.0077, 0.6748, 0.4991], ["O", 0.7396, 0.0581, 0.606], ["Ti", 0.4077, 0.586, 0.321], ["O", 0.7967, 0.2102, 0.4824], ["O", 0.8152, 0.7045, 0.4865], ["Ti", 0.8246, 0.3765, 0.4531], ["Y", 0.7858, 0.5368, 0.7333], ["O", 0.523, 0.9988, 0.5367], ["Y", 0.3386, 0.8833, 0.8301], ["Ti", 0.5389, 0.3121, 0.6593], ["O", 0.1797, 0.9064, 0.6526], ["O", 0.99, 0.9953, 0.6858], ["Y", 0.41, 0.8915, 0.3573], ["Ti", 0.3242, 0.5992, 0.5915], ["O", 0.6306, 0.3687, 0.2792], ["Y", 0.3935, 0.2384, 0.2903], ["O", 0.4421, 0.2961, 0.5226], ["O", 0.8549, 0.8772, 0.4022], ["O", 0.2192, 0.1345, 0.4077], ["O", 0.3705, 0.016, 0.4434], ["Ti", 0.3855, 0.8767, 0.4904], ["Y", 0.4445, 0.2809, 0.4406], ["Ti", 0.9993, 0.3613, 0.3328], ["O", 0.907, 0.5963, 0.4164], ["O", 0.4307, 0.8938, 0.6779], ["O", 0.2084, 0.2246, 0.7623], ["Y", 0.3027, 0.4176, 0.7104], ["O", 0.2139, 0.443, 0.3306], ["O", 0.8674, 0.282, 0.2879], ["O", 0.2864, 0.4502, 0.6302], ["O", 0.8209, 0.178, 0.7196], ["O", 0.3941, 0.7322, 0.3028], ["O", 0.0885, 0.1093, 0.8628], ["O", 0.0313, 0.5527, 0.327], ["Ti", 0.5072, 0.8081, 0.7152], ["O", 0.073, 0.8959, 0.4732], ["Ti", 0.9844, 0.6662, 0.3548], ["O", 0.3537, 0.7656, 0.4325], ["O", 0.0281, 0.3273, 0.8026], ["O", 0.741, 0.748, 0.5872], ["H", 0.3573, 0.0037, 0.22], ["H", 0.0798, 0.1217, 0.2936], ["H", 0.8564, 0.6082, 0.1979], ["H", 0.2657, 0.0512, 0.1904], ["H", 0.7288, 0.6807, 0.9046], ["H", 0.1709, 0.5745, 0.8119], ["H", 0.5274, 0.1792, 0.8597], ["H", 0.1934, 0.9206, 0.916]]}, "structure_after_r2scan": {"lattice_angstrom": [[11.0, 0.0, 0.0], [-5.5, 9.526, 0.0], [0.0, 0.0, 25.733]], "sites_fractional": [["Mo", 0.1627, 0.7125, 0.0478], ["S", 0.8296, 0.3791, 0.9871], ["S", 0.8291, 0.3794, 0.1086], ["Mo", 0.33, 0.0456, 0.0478], ["S", 0.9955, 0.7122, 0.9872], ["S", 0.9957, 0.7117, 0.1084], ["Mo", 0.1625, 0.2133, 0.0481], ["S", 0.8297, 0.881, 0.9878], ["S", 0.829, 0.8783, 0.1091], ["Mo", 0.3295, 0.546, 0.048], ["S", 0.9957, 0.2125, 0.9874], ["S", 0.9966, 0.2137, 0.1091], ["Mo", 0.4969, 0.8793, 0.0483], ["S", 0.1627, 0.5458, 0.9872], ["S", 0.163, 0.5463, 0.1086], ["Mo", 0.4951, 0.3786, 0.0476], ["S", 0.1625, 0.0463, 0.9878], ["S", 0.1624, 0.0457, 0.1082], ["Mo", 0.663, 0.7126, 0.0478], ["S", 0.3284, 0.3792, 0.987], ["S", 0.3295, 0.3795, 0.1087], ["Mo", 0.8301, 0.0464, 0.0488], ["S", 0.4964, 0.7128, 0.9872], ["S", 0.4965, 0.7122, 0.1087], ["Mo", 0.6631, 0.2126, 0.0478], ["S", 0.3309, 0.8788, 0.9872], ["S", 0.3297, 0.8791, 0.1086], ["Mo", 0.8286, 0.5456, 0.0476], ["S", 0.4962, 0.2121, 0.9868], ["S", 0.497, 0.2131, 0.108], ["Mo", 0.9951, 0.8784, 0.0481], ["S", 0.6617, 0.5452, 0.9871], ["S", 0.6607, 0.5446, 0.1079], ["Mo", 0.9961, 0.3794, 0.0481], ["S", 0.6638, 0.0457, 0.9875], ["S", 0.6629, 0.0465, 0.109], ["Y", 0.3531, 0.912, 0.6079], ["O", 0.2619, 0.4389, 0.5367], ["Y", 0.9463, 0.1525, 0.6452], ["Y", 0.0419, 0.2977, 0.5076], ["Ti", 0.6905, 0.5441, 0.2733], ["O", 0.0736, 0.3366, 0.6996], ["Y", 0.1986, 0.7115, 0.7176], ["O", 0.5152, 0.8817, 0.7783], ["Y", 0.8165, 0.0694, 0.4142], ["Y", 0.6345, 0.8517, 0.564], ["O", 0.9859, 0.5262, 0.7117], ["Ti", 0.6325, 0.6244, 0.6509], ["O", 0.5171, 0.0852, 0.8402], ["Y", 0.2937, 0.2675, 0.581], ["O", 0.5679, 0.4874, 0.7082], ["O", 0.415, 0.7109, 0.5331], ["O", 0.2097, 0.6416, 0.6227], ["O", 0.4978, 0.6822, 0.6307], ["Y", 0.6186, 0.1197, 0.7603], ["O", 0.497, 0.1495, 0.6131], ["Y", 0.9721, 0.8551, 0.8477], ["O", 0.3997, 0.3497, 0.3633], ["Y", 0.2417, 0.0566, 0.7156], ["O", 0.1858, 0.6521, 0.8056], ["O", 0.5096, 0.6391, 0.3825], ["Y", 0.6787, 0.2291, 0.3394], ["O", 0.5216, 0.5378, 0.2763], ["O", 0.8286, 0.6936, 0.6773], ["O", 0.8733, 0.3058, 0.3904], ["Y", 0.9784, 0.8504, 0.6157], ["O", 0.3494, 0.6197, 0.7289], ["O", 0.4907, 0.1849, 0.7203], ["O", 0.8031, 0.7209, 0.8931], ["O", 0.007, 0.1884, 0.3615], ["Y", 0.6983, 0.1941, 0.566], ["O", 0.6748, 0.789, 0.7097], ["O", 0.5463, 0.4562, 0.6119], ["O", 0.7179, 0.8835, 0.4864], ["O", 0.9571, 0.6563, 0.5812], ["O", 0.0137, 0.4718, 0.4792], ["O", 0.0695, 0.0905, 0.5906], ["O", 0.2058, 0.3644, 0.4359], ["O", 0.9793, 0.0896, 0.4759], ["O", 0.9416, 0.31, 0.5864], ["Ti", 0.0535, 0.1525, 0.8072], ["Y", 0.7057, 0.6344, 0.4085], ["O", 0.3319, 0.0884, 0.2173], ["Y", 0.651, 0.5138, 0.5362], ["Y", 0.3763, 0.57, 0.4606], ["Ti", 0.2015, 0.2768, 0.3747], ["O", 0.7327, 0.3794, 0.6542], ["O", 0.5392, 0.5088, 0.4647], ["O", 0.8102, 0.6356, 0.329], ["Ti", 0.891, 0.8953, 0.4734], ["Y", 0.9645, 0.4953, 0.6253], ["O", 0.2352, 0.8163, 0.5306], ["O", 0.2458, 0.8992, 0.7651], ["Ti", 0.8557, 0.8397, 0.7311], ["O", 0.8866, 0.7241, 0.7759], ["Ti", 0.1923, 0.9591, 0.4231], ["O", 0.1781, 0.8883, 0.8804], ["O", 0.4463, 0.0947, 0.3284], ["O", 0.764, 0.406, 0.5196], ["Ti", 0.9392, 0.3297, 0.7464], ["O", 0.7922, 0.6184, 0.2142], ["O", 0.6319, 0.0236, 0.3712], ["O", 0.6584, 0.3348, 0.4141], ["O", 0.1812, 0.1634, 0.302], ["O", 0.1521, 0.8291, 0.3695], ["O", 0.7802, 0.3393, 0.7748], ["O", 0.9122, 0.9719, 0.7872], ["O", 0.3328, 0.2383, 0.6633], ["Y", 0.0072, 0.6659, 0.5005], ["O", 0.7417, 0.0422, 0.6072], ["Ti", 0.4094, 0.5788, 0.3232], ["O", 0.7961, 0.1998, 0.4834], ["O", 0.8154, 0.6956, 0.4892], ["Ti", 0.8236, 0.3665, 0.4546], ["Y", 0.7811, 0.5143, 0.7349], ["O", 0.5231, 0.9834, 0.5388], ["Y", 0.3349, 0.8669, 0.8321], ["Ti", 0.535, 0.2907, 0.6597], ["O", 0.1776, 0.8841, 0.6552], ["O", 0.9891, 0.9749, 0.689], ["Y", 0.4113, 0.8875, 0.36], ["Ti", 0.3198, 0.5776, 0.5938], ["O", 0.6355, 0.3634, 0.2808], ["Y", 0.3982, 0.2381, 0.2925], ["O", 0.4431, 0.2816, 0.5238], ["O", 0.8542, 0.8697, 0.4052], ["O", 0.22, 0.1286, 0.4118], ["O", 0.3691, 0.0033, 0.4449], ["Ti", 0.386, 0.8656, 0.492], ["Y", 0.4474, 0.2711, 0.4418], ["Ti", 0.0008, 0.352, 0.3344], ["O", 0.9052, 0.5872, 0.4182], ["O", 0.4314, 0.8746, 0.6805], ["O", 0.2059, 0.2054, 0.7643], ["Y", 0.3028, 0.3984, 0.7116], ["O", 0.2163, 0.4337, 0.3311], ["O", 0.8694, 0.2743, 0.2893], ["O", 0.2707, 0.4224, 0.6313], ["O", 0.8142, 0.1574, 0.7194], ["O", 0.3974, 0.7265, 0.3062], ["O", 0.0803, 0.089, 0.8656], ["O", 0.0308, 0.5432, 0.3297], ["Ti", 0.5038, 0.7874, 0.7189], ["O", 0.0735, 0.8894, 0.4767], ["Ti", 0.9843, 0.6576, 0.3569], ["O", 0.3598, 0.7569, 0.4342], ["O", 0.0128, 0.2976, 0.8059], ["O", 0.7381, 0.731, 0.5904], ["H", 0.375, 0.0328, 0.2095], ["H", 0.0815, 0.1139, 0.2971], ["H", 0.8459, 0.5854, 0.1954], ["H", 0.2592, 0.0635, 0.1913], ["H", 0.7026, 0.6705, 0.892], ["H", 0.162, 0.5582, 0.8152], ["H", 0.5361, 0.1629, 0.8623], ["H", 0.2119, 0.9781, 0.8973]]}, "definitions": "The barrier for holes is the channel's valence edge less the insulator's, and that for electrons is the insulator's conduction edge less the channel's. By our own rule, the glass's valence edge passes over one filled level for every 20 anions, which in oxides usually puts it 0.2 to 0.7 eV under the highest, and with nitrogen can put it further. Its conduction edge passes over up to as many empty levels that are spread over fewer than ten atoms.", "run_times": ["r²SCAN and HSE06 on the channel in our DFT code, 2 runs (3 to 12 atoms): 8 to 30 s each on 16 vCPUs (AMD EPYC, Intel Xeon).", "melt, quench and vibrations of the glass with PET-MAD, 6 runs (100 atoms): 2,021 to 2,573 s each on 4 vCPUs (AMD EPYC).", "r²SCAN relaxation of the glass in our DFT code, 6 runs (100 atoms): 117 to 569 s each on 16 vCPUs (AMD EPYC, Intel Xeon).", "levels of the glass in our DFT code, once with HSE06 and twice with dielectric-dependent PBE0, 6 runs (100 atoms): 233 to 410 s each on 16 vCPUs (AMD EPYC, Intel Xeon).", "melt and quench of the film with PET-MAD, 16 runs (120 atoms): 960 to 2,424 s each on 4 vCPUs (AMD EPYC, Intel Xeon).", "relaxation of the sheet on the film with PET-MAD and D3, 16 runs (156 atoms): 257 to 1,316 s each on 4 vCPUs (AMD EPYC, Intel Xeon).", "r²SCAN+rVV10 relaxation of the stack in our DFT code, 15 runs (156 atoms): 80 to 132 s each on 16 vCPUs (AMD EPYC, Intel Xeon).", "r²SCAN+rVV10 relaxation of the stack in our DFT code, with no result as it stopped with an error, 2 runs: 105 to 126 s each on 16 vCPUs (AMD EPYC)."]}